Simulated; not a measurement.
{"formula": "TiVMoPt", "space_group": "F-43m", "property": "Bader charges", "method": {"name": "r²SCAN, with Bader's analysis of the density", "program": "our DFT code", "known_error": "In our tests on over 100 crystals, our DFT code's and VASP's mean charges of an element differed by 0.01 e in the median, and by about 0.3 e at most, in perchlorates, where our DFT code's match a calculation with all the electrons."}, "notes": ["A Bader charge is not an oxidation state: in a salt it's usually smaller, and in an alloy it also counts how the atoms share the space.", "Our own script averages the atoms' charges, and gives any maximum of the density on a bond between two like atoms of a non-metal or metalloid to those atoms.", "Electrons between the atoms, as in an electride, count as an atom's unless the density has a maximum there.", "The values leave out spin–orbit coupling.", "The remaining notes are on the crystal's structure and ground state.", "r²SCAN can give a metal moments that are too large, or that the real one lacks, and can choose the wrong order."], "values": {"mean_charges_e": {"Ti": 1.41, "V": 1.01, "Mo": -0.4, "Pt": -2.01}, "mean_basin_volumes_Å3": {"Ti": 9.2, "V": 10.2, "Mo": 17.7, "Pt": 22.2}}, "structure": {"cell": {"a": 6.194}, "sites": [["Ti", "4a", 0, 0, 0], ["V", "4b", 0.5, 0.5, 0.5], ["Mo", "4c", 0.25, 0.25, 0.25], ["Pt", "4d", 0.75, 0.75, 0.75]], "relaxed_in": "r²SCAN", "starting_structure": "a calculated one from the Alexandria database"}, "ground_state": {"method": "r²SCAN", "program": "our DFT code", "energy_above_hull_meV_per_atom": 91, "magnetic_order": "ferromagnetic"}, "run_times": {"this_property": ["Our DFT code, r²SCAN single point with Bader charges (4 atoms, 16×16×16 k-mesh, spin-polarised): 76 s on 4 vCPUs (Intel Xeon)."]}}